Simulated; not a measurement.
{"formula": "Cs2TlIF2", "space_group": "P4/mmm", "property": "spin–orbit splittings at the band edges", "method": {"name": "r²SCAN with spin–orbit coupling", "program": "dft", "known_error": "In our tests on 11 semiconductors with no atom heavier than tellurium, r²SCAN's split-off energies were typically 5% under the measured ones (in Carrier and Wei, arXiv:cond-mat/0403409), while its gaps are usually too narrow, and its spin splittings have had only one test against measurement (Sakano et al., arXiv:1205.3005)."}, "notes": ["The bands, and so the gap, were made self-consistent with spin–orbit coupling, with no atom moved.", "The crystal has an inversion, which with time reversal keeps every level twofold, so no band's spins are split.", "The remaining notes are on the crystal's structure and ground state.", "Without spin–orbit coupling, the gap in r²SCAN+rVV10 of a halide of Tl or Pb is typically about 10% too narrow.", "With spin–orbit coupling a gap in r²SCAN+rVV10 is usually too narrow, so it needn't be nearer the real one than the gap without."], "structure": {"cell": {"a": 5.064, "c": 7.639}, "sites": [["Cs", "2g", 0, 0, 0.2389], ["Tl", "1c", 0.5, 0.5, 0], ["I", "1d", 0.5, 0.5, 0.5], ["F", "2f", 0, 0.5, 0]], "relaxed_in": "r²SCAN+rVV10", "starting_structure": "a calculated one from the Alexandria database"}, "values": {"r²SCAN_gap_without_the_coupling_eV": 2.29, "r²SCAN_gap_with_the_coupling_eV": 2.06, "valence_top_at": "A", "conduction_bottom_at": "A", "valence_spin_splitting_meV": 0, "valence_spin_splitting_coefficient_α_eV_Å": 0, "conduction_spin_splitting_meV": 0, "conduction_spin_splitting_coefficient_α_eV_Å": 0}, "ground_state": {"method": "r²SCAN+rVV10", "program": "dft", "energy_above_hull_meV_per_atom": 44, "magnetic_order": "none"}, "notes_on_the_results": {"notes": ["Without the coupling, neither edge is a threefold level that lies clear of the other bands, so no split-off energy is given."]}, "run_times": {"this_property": ["r²SCAN single point, 2 runs (6 atoms): 4 s (75 k-points) and 7 s (192 k-points) on 4 vCPUs (Intel Xeon).", "r²SCAN single point with band energies, 2 runs (6 atoms, 75 k-points): 7 s (bands at 3 k-points) and 8 s (bands at 41 k-points) on 4 vCPUs (Intel Xeon).", "r²SCAN+SOC single point with band energies (6 atoms, 75 k-points, with a search for the band edges over many further k-points): 9 s on 16 vCPUs (Intel Xeon).", "Together these used 4.1 vCPU-minutes."]}}